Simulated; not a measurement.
{"series": "surface segregation, as the face changes (dopant: In; its sublattice: cation sites; crystal: GaAs; cover: none; strain: strained by +3.0% in its plane)", "what_changes": "the face", "about": "These values are gathered from the members' own records, and the series may have further members that aren't given here. A pair of members is compared in the methods that have both. The methods disagree on it if two put it in opposite orders, each by more than any stated margin, and it's otherwise too close to tell if one is within that margin. Signs are counted likewise. A percentage is null where the mean size is within the margin. Agreement between methods doesn't show that they're right.", "quantities": [{"quantity": "the segregation energy from a deep layer to the lowest site in the outermost layer of the atoms that it replaces, with any cover left in place, in eV", "methods_and_checks": ["Plane-wave PAW DFT on slabs in the DFT code, with no zero-point terms. The structures were relaxed with r²SCAN+rVV10, and any other method is a single point on those. This sort of step missed our check against measurements. Against 6 measured segregation enthalpies on Si(001) and Ge(001), r²SCAN+rVV10 was off by 0.29 eV on average (53% of their mean size), and too low in 4. On the same structures the error was 0.30 eV (53%) in HSE06-D3(BJ), 0.26 eV (47%) in rev-vdW-DF2, 0.28 eV (51%) in RPBE. Of 9 differences over 0.3 eV between those cases, r²SCAN+rVV10 had the right sign in 8, and was off by 0.39 eV (72%) on average. The references are all one laboratory's, from growth that may not have reached equilibrium, and no compound was checked. RPBE has no dispersion term, so can put a state that dispersion binds, as it does a large adsorbed molecule, far too high. The methods' agreement is therefore also counted without it. "], "members": [{"member": "(001)-c(4×4)β", "r²SCAN+rVV10": -0.26, "HSE06-D3(BJ)": -0.26, "rev-vdW-DF2": -0.22, "RPBE": -0.23, "ωB97M-V": -0.27}, {"member": "(110)", "r²SCAN+rVV10": -0.14, "HSE06-D3(BJ)": -0.12, "rev-vdW-DF2": -0.16, "RPBE": -0.18, "ωB97M-V": -0.08}], "agreement": {"margin": 0.03, "all methods but RPBE": {"on_each_member's_sign": {"agree": 2, "disagree": 0}, "on_each_pair's_order": {"agree": 1, "disagree": 0}}, "all methods": {"on_each_member's_sign": {"agree": 2, "disagree": 0}, "on_each_pair's_order": {"agree": 1, "disagree": 0}}, "HSE06-D3(BJ) against r²SCAN+rVV10": {"on_each_member's_sign": {"agree": 2, "disagree": 0}, "on_each_pair's_order": {"agree": 1, "disagree": 0}, "mean_difference": 0.01, "mean_absolute_difference_as_percent_of_the_mean_size": 5.0, "mean_absolute_difference_in_changes_between_members_as_percent_of_their_mean_size": 16.7}, "rev-vdW-DF2 against r²SCAN+rVV10": {"on_each_member's_sign": {"agree": 2, "disagree": 0}, "on_each_pair's_order": {"agree": 1, "disagree": 0}, "mean_difference": 0.01, "mean_absolute_difference_as_percent_of_the_mean_size": 15.0, "mean_absolute_difference_in_changes_between_members_as_percent_of_their_mean_size": 50.0}, "ωB97M-V against r²SCAN+rVV10": {"on_each_member's_sign": {"agree": 2, "disagree": 0}, "on_each_pair's_order": {"agree": 1, "disagree": 0}, "mean_difference": 0.025, "mean_absolute_difference_as_percent_of_the_mean_size": 17.5, "mean_absolute_difference_in_changes_between_members_as_percent_of_their_mean_size": 58.3}, "RPBE against r²SCAN+rVV10": {"on_each_member's_sign": {"agree": 2, "disagree": 0}, "on_each_pair's_order": {"agree": 1, "disagree": 0}, "mean_difference": -0.005, "mean_absolute_difference_as_percent_of_the_mean_size": 17.5, "mean_absolute_difference_in_changes_between_members_as_percent_of_their_mean_size": 58.3}}}, {"quantity": "the segregation energy from a deep layer to the lowest site in the second outermost layer of the atoms that it replaces, with any cover left in place, in eV", "methods_and_checks": ["Plane-wave PAW DFT on slabs in the DFT code, with no zero-point terms. The structures were relaxed with r²SCAN+rVV10, and any other method is a single point on those. This sort of step missed our check against measurements. Against 6 measured segregation enthalpies on Si(001) and Ge(001), r²SCAN+rVV10 was off by 0.29 eV on average (53% of their mean size), and too low in 4. On the same structures the error was 0.30 eV (53%) in HSE06-D3(BJ), 0.26 eV (47%) in rev-vdW-DF2, 0.28 eV (51%) in RPBE. Of 9 differences over 0.3 eV between those cases, r²SCAN+rVV10 had the right sign in 8, and was off by 0.39 eV (72%) on average. The references are all one laboratory's, from growth that may not have reached equilibrium, and no compound was checked. RPBE has no dispersion term, so can put a state that dispersion binds, as it does a large adsorbed molecule, far too high. The methods' agreement is therefore also counted without it. "], "members": [{"member": "(001)-c(4×4)β", "r²SCAN+rVV10": -0.06, "HSE06-D3(BJ)": -0.05, "rev-vdW-DF2": -0.04, "RPBE": -0.04, "ωB97M-V": -0.06}, {"member": "(110)", "r²SCAN+rVV10": -0.05, "HSE06-D3(BJ)": -0.03, "rev-vdW-DF2": -0.08, "RPBE": -0.1, "ωB97M-V": -0.04}], "agreement": {"margin": 0.03, "all methods but RPBE": {"on_each_member's_sign": {"agree": 1, "disagree": 0, "too_close_to_tell": 1}, "on_each_pair's_order": {"agree": 0, "disagree": 0, "too_close_to_tell": 1}}, "all methods": {"on_each_member's_sign": {"agree": 1, "disagree": 0, "too_close_to_tell": 1}, "on_each_pair's_order": {"agree": 0, "disagree": 0, "too_close_to_tell": 1}}, "HSE06-D3(BJ) against r²SCAN+rVV10": {"on_each_member's_sign": {"agree": 1, "disagree": 0, "too_close_to_tell": 1}, "on_each_pair's_order": {"agree": 0, "disagree": 0, "too_close_to_tell": 1}, "mean_difference": 0.015, "mean_absolute_difference_as_percent_of_the_mean_size": 27.3, "mean_absolute_difference_in_changes_between_members_as_percent_of_their_mean_size": null}, "rev-vdW-DF2 against r²SCAN+rVV10": {"on_each_member's_sign": {"agree": 2, "disagree": 0}, "on_each_pair's_order": {"agree": 0, "disagree": 0, "too_close_to_tell": 1}, "mean_difference": -0.005, "mean_absolute_difference_as_percent_of_the_mean_size": 45.5, "mean_absolute_difference_in_changes_between_members_as_percent_of_their_mean_size": null}, "ωB97M-V against r²SCAN+rVV10": {"on_each_member's_sign": {"agree": 2, "disagree": 0}, "on_each_pair's_order": {"agree": 0, "disagree": 0, "too_close_to_tell": 1}, "mean_difference": 0.005, "mean_absolute_difference_as_percent_of_the_mean_size": 9.1, "mean_absolute_difference_in_changes_between_members_as_percent_of_their_mean_size": null}, "RPBE against r²SCAN+rVV10": {"on_each_member's_sign": {"agree": 2, "disagree": 0}, "on_each_pair's_order": {"agree": 0, "disagree": 0, "too_close_to_tell": 1}, "mean_difference": -0.015, "mean_absolute_difference_as_percent_of_the_mean_size": 63.6, "mean_absolute_difference_in_changes_between_members_as_percent_of_their_mean_size": null}}}]}